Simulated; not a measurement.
{"formula": "InAl3P4", "space_group": "P-43m", "property": "point defect", "of": {"defect": "interstitial H"}, "method": {"name": "DD-RSH-CAM supercell at one k-point, with the atoms relaxed from where r²SCAN left them after a search in PBEsol, and corrected for its size, with r²SCAN's changes of energy in a larger supercell of 96 atoms", "program": "VASP 6.6.1, with our DFT code for the band gap and the permittivities, and pydefect 0.10.1 for the correction", "known_error": "Hydrogen's levels were 0.13 eV from measured ones on average in eight semiconductors; those tests had no larger supercell and no relaxation in the hybrid."}, "notes": ["Only its likeliest places were calculated, so a lower one may have been missed. Only the nearest neighbours are listed, so longer bonds may be left out.", "The remaining notes are on the crystal's structure and ground state.", "The gap in r²SCAN is typically 20 to 30% too narrow, by our tests."], "values": {"host_band_gap_eV": 2.56, "stable_charges": [1, -1], "transition_levels": [{"charges": "+1/-1", "above_valence_band_eV": 1.53, "below_conduction_band_eV": 1.03}]}, "structure": {"cell": {"a": 5.58}, "sites": [["In", "1a", 0, 0, 0], ["Al", "3c", 0, 0.5, 0.5], ["P", "4e", 0.261, 0.261, 0.261]], "relaxed_in": "r²SCAN", "starting_structure": "an ordered model of a disordered alloy, made by putting other elements into a structure from the Materials Project or the Crystallography Open Database and relaxing it with the learned potential PET-OMat"}, "ground_state": {"method": "r²SCAN", "program": "our DFT code", "energy_above_hull_meV_per_atom": 12, "magnetic_order": "none"}, "notes_on_the_results": {"notes": ["Charges from +1 to −1 were calculated, in a supercell of 48 atoms whose images lie 9.7 Å apart. There, at one mean-value k-point, away from Γ, VASP relaxed 13 defect structures with PBEsol, and then, with r²SCAN, the best at each charge that the defect held. A relaxation stops, often at its first step in the second functional, once it is predicted to gain under 4 meV more in the first or 8 meV in the second, and that gain is counted. One that runs out of steps may have up to 50 meV left. The size correction (after Kumagai and Oba) uses a static permittivity of 10.2.", "VASP then relaxed the perfect cell and four of the defect's structures in DD-RSH-CAM, on the same lattice. The perfect cell's atoms hardly moved. The valence-band top is the perfect cell's highest level, moved by r²SCAN's step from its k-point to the true top, and the gap of 2.6 eV is DD-RSH-CAM's by our DFT code. DD-RSH-CAM's share of exact exchange falls from 100% at short range to 13% at long range, which is the inverse of the crystal's electronic permittivity, and is half way between at 0.4 Å.", "With r²SCAN, VASP also relaxed the states that are stable or nearly so in a larger supercell, of 96 atoms whose images lie 13.7 Å apart, and corrected them likewise. That changed their energies by 0.00 eV at +1, −0.03 eV at 0 and −0.05 eV at −1. DD-RSH-CAM wasn't run in that cell, and its energies at those charges are given the same changes.", "As the Fermi level rises through the gap, the defect's charge goes from +1 to −1. (+1/−1) lies 1.53 eV above the valence-band top and 1.03 eV below the conduction-band bottom. It takes more than one electron at once (negative U), and there the charge 0 lies 0.61 eV higher.", "Counting from the valence-band top, the study from r²SCAN's energies, in HSE06's gap of 2.4 eV, has (+1/−1) at 1.38 eV. That puts (+1/−1) 1.03 eV below HSE06's conduction-band bottom.", "At a charge of +1, it has 1 P at 1.41 Å. At a charge of −1, it has 2 Al at 1.92 to 1.96 Å.", "The defect's own relaxation in DD-RSH-CAM gained 0.04 eV at +1, 0.01 eV at 0 and 0.02 eV at −1.", "From H₂ gas at 1000 K and 1 bar, whatever else that would form, H⁺ costs 0.64 eV with the Fermi level at the valence-band top."]}, "run_times": {"this_property": ["Our DFT code, r²SCAN DFPT permittivity and Born charges with their ground state (8 atoms, 5×5×5 k-mesh, 5×5×5 k-mesh for the density and further k-points of its own for the field's response): 13 s on 4 vCPUs (AMD EPYC).", "Our DFT code, RPA@r²SCAN dielectric matrix at one q-point with its ground state (8 atoms, 4 k-points, 725 empty bands, 150 eV screening cutoff): 9 s on 16 vCPUs (AMD EPYC).", "Our DFT code, DD-RSH-CAM single point (8 atoms, 54 k-points): 12 s on 16 vCPUs (AMD EPYC).", "Our DFT code, r²SCAN single point (8 atoms, 54 k-points): 6 s on 4 vCPUs (AMD EPYC).", "Our DFT code, HSE06 single point (8 atoms, 54 k-points): 10 s on 16 vCPUs (AMD EPYC).", "Our DFT code, r²SCAN single point with band energies (8 atoms, 108 k-points, bands at 4 k-points): 5 s on 4 vCPUs (AMD EPYC).", "Our DFT code, r²SCAN DFPT Γ-point phonons, permittivity and Born charges with their ground state (8 atoms, 5×5×5 k-mesh, 5×5×5 k-mesh for the density and further k-points of its own for the field's response): 13 s on 16 vCPUs (AMD EPYC).", "pydefect, finite-size charge corrections, 21 runs: 2 to 3 s each on 4 vCPUs, summing to 48 s.", "Its runs, timed or not, include those on the perfect crystal, and the semilocal search for the defect's structures."]}}